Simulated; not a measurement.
{"formula": "NaSCN", "space_group": "Pnma", "property": "Bader charges", "method": {"name": "r²SCAN, with Bader's analysis of the density", "program": "our DFT code", "known_error": "In our tests on over 100 crystals, our DFT code's and VASP's mean charges of an element differed by 0.01 e in the median, and by about 0.3 e at most, in perchlorates, where our DFT code's match a calculation with all the electrons."}, "notes": ["A Bader charge is not an oxidation state: in a salt it's usually smaller, and in an alloy it also counts how the atoms share the space.", "Our own script averages the atoms' charges, and gives any maximum of the density on a bond between two like atoms of a non-metal or metalloid to those atoms.", "The remaining notes are on the crystal's structure and ground state.", "The gap in r²SCAN is typically 20 to 30% too narrow, by our tests."], "caution": "The crystal's structure or ground state is in some doubt; see the notes after the results.", "values": {"mean_charges_e": {"Na": 0.88, "C": 0.54, "N": -1.5, "S": 0.07}, "mean_basin_volumes_Å3": {"Na": 9.3, "C": 11.9, "N": 22.9, "S": 31.1}}, "structure": {"cell": {"a": 13.343, "b": 4.019, "c": 5.614}, "sites": [["Na", "4c", 0.1047, 0.25, 0.0597], ["C", "4c", 0.3844, 0.25, 0.1244], ["N", "4c", 0.4338, 0.25, 0.2985], ["S", "4c", 0.3145, 0.25, 0.8867]], "relaxed_in": "r²SCAN", "starting_structure": "a measured one from the Crystallography Open Database"}, "ground_state": {"method": "r²SCAN", "program": "our DFT code", "energy_above_hull_meV_per_atom": 60, "magnetic_order": "none"}, "notes_on_the_results": {"notes": ["The remaining notes are on the crystal's structure and ground state.", "Learned potentials relaxed some other structures of this formula and put them higher, and DFT didn't calculate them, so one may still be lower."]}, "run_times": {"this_property": ["Our DFT code, r²SCAN single point with Bader charges (16 atoms, 140 k-points): 23 s on 4 vCPUs (AMD EPYC)."]}}